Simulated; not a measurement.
{"formula": "CaIn2P2", "space_group": "R-3m", "property": "Bader charges", "method": {"name": "r²SCAN+rVV10, with Bader's analysis of the density", "program": "our DFT code", "known_error": "In our tests on over 100 crystals, our DFT code's and VASP's mean charges of an element differed by 0.01 e in the median, and by about 0.3 e at most, in perchlorates, where our DFT code's match a calculation with all the electrons."}, "notes": ["A Bader charge is not an oxidation state: in a salt it's usually smaller, and in an alloy it also counts how the atoms share the space.", "Our own script averages the atoms' charges, and gives any maximum of the density on a bond between two like atoms of a non-metal or metalloid to those atoms."], "caution": "The crystal's structure or ground state is in some doubt; see the notes after the results.", "values": {"mean_charges_e": {"Ca": 1.45, "In": 0.66, "P": -1.39}, "mean_basin_volumes_Å3": {"Ca": 13.7, "In": 24.5, "P": 30.0}}, "structure": {"cell": {"a": 4.037, "c": 26.088}, "sites": [["Ca", "3a", 0, 0, 0], ["In", "6c", 0, 0, 0.4468], ["P", "6c", 0, 0, 0.265]], "relaxed_in": "r²SCAN+rVV10", "starting_structure": "a calculated one from the Alexandria database"}, "ground_state": {"method": "r²SCAN+rVV10", "program": "our DFT code", "energy_above_hull_meV_per_atom": 0, "magnetic_order": "none"}, "notes_on_the_results": {"notes": ["The remaining notes are on the crystal's structure and ground state.", "At its size, the gap in r²SCAN+rVV10 is typically 20 to 40% too narrow, by our tests, and can be under half the real one."]}, "run_times": {"this_property": ["Our DFT code, r²SCAN+rVV10 single point with Bader charges (5 atoms, 392 k-points): 12 s on 4 vCPUs (AMD EPYC)."]}}